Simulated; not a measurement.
{"material": "amorphous SiO₂/largely crystalline HfO₂ with an oxide layer of 50% Rb and 50% Sr, at 10.9×10¹⁴ cations/cm²", "family": "thinner and thicker dipole layers between amorphous silica and largely crystalline hafnia", "design": {"dopant": "Rb", "codopant": "Sr", "share": 50, "cations": 12}, "added_cations_1e14_per_cm2": {"Rb": 5.44, "Sr": 5.44}, "method": "Learned potentials made this structure. NEP89 quenched the two films, and PET-MAD relaxed them, and then, with every mass set to 25 u, melted the middle of the stack at 5000 K, held it at 3200 K for 4.5 ps, cooled it to 1400 K in 9 ps and then to 100 K, and relaxed it. r²SCAN at 500 eV (PAW, Γ point, dipole correction) then relaxed it for up to 12 steps, towards 0.12 eV/Å. Atoms tagged 0 stayed where the potentials put them, and those tagged 2 moved as one body. The undoped stacks' and crystalline oxides' values were calculated beforehand in the DFT code, with the same PAW files. A threshold shift is the vacuum step of a blank, which is the same stack with a layer of HfO₂, less this stack's. The blank's layer has as many cations as this one. What HSE06 adds to the blank is taken from a blank with eight. No cell was tested for whether bonds still join the silica to the hafnia.", "check_against_measurements": "At this dose the method failed its check. With La, Al and Y, mean shifts from the blank were 0.37 V off, where predicting no shift gives 0.29, though the three came out in the measured order. From the stack with no layer, which wasn't the check's zero, they were 0.20 V off. The measured values were interpolated or scaled from other doses, and the other elements and quantities are unchecked at this one. No measured shift was compared for Rb. Measured with Sr alone, in other stacks: the most negative of five caps of unknown dose (Kirsch et al., Applied Physics Letters, 2008), whose shifts were 0.25 to 0.6 V in size (Sivasubramani et al., VLSI Symposium 2007).", "limits": "There is no silicon channel, gate metal or fixed charge, and the layer was put at the interface by hand. The potentials have no explicit long-range electrostatics. PET-MAD's energies favour large dipoles more than r²SCAN's do, so it probably exaggerates differences between layers. The slab's free faces can set its gap. The melt's height is fixed by an assumed volume for each oxide, which the added thickness mostly repeats.", "note": "This is one small glass. Its step scatters from glass to glass by 0.6 to 1.2 V, depending on the layer, so only the mean of many is a prediction. A state's shares are as the DFT code divides it among the atoms, and another division would give other shares.", "zero_of_the_shifts": "The blank only adds HfO₂ to HfO₂, which should shift nothing, yet its vacuum step lies 0.41 ± 0.05 V from that of the stack with no layer, for an unknown cause. So the zero of these shifts is unsure by about that much, and those from the blank were mostly more negative than the measured ones.", "threshold_shift_of_all_cells_V": {"mean": -2.36, "standard_error": 0.113, "cells": 120, "mean_from_the_stack_with_no_layer": -1.944}, "r2SCAN": {"vacuum_step_hafnia_less_silica_eV": 0.474, "slab_gap_eV": 3.455, "highest_filled_state_shares": {"O": 0.96, "Si": 0.0, "Hf": 0.04, "Rb": 0.0, "Sr": 0.0}, "lowest_empty_state_shares": {"O": 0.54, "Si": 0.11, "Hf": 0.02, "Rb": 0.23, "Sr": 0.1}, "threshold_shift_V": -2.357, "largest_force_left_eV_per_angstrom": 0.116, "dopants": {"Rb": {"effective_coordination_number": 5.51, "oxygen_bond_angstrom": 2.85, "share_of_its_oxygens_on_Si": 0.64, "share_of_its_oxygens_on_Hf": 0.4}, "Sr": {"effective_coordination_number": 5.64, "oxygen_bond_angstrom": 2.548, "share_of_its_oxygens_on_Si": 0.24, "share_of_its_oxygens_on_Hf": 0.76}}, "Si_O_Si_bridges": 44, "oxygens_on_one_Si": 8, "O_O_bonds": 0}, "structure_from_the_learned_potentials": {"cell_angstrom": [10.5, 10.5, 31.0], "elements": "O O O Si O O O Si Si Si O O O O Si O O O O O O O O O O Si Si O O O Si Si O Si O O Si O O O Si Si Si O Si O O Si O O O O O O O O Si O Si O O Si Si O Si O Si Si O Si O O O Hf O O Hf O O Hf O O O Hf O O Hf Hf Hf O O Hf Hf O O O Hf Hf O O O O O O O Hf O Hf Hf Hf O O O O O O O Hf O O Hf O O Hf O Hf O O O Hf Hf O Hf O O O O O O O O Hf Hf O O O Rb Rb Rb Sr O Sr Rb O O O O Rb Sr O Sr Rb Sr Sr O", "tags": "100111011010110110000010100110101110001000001010011100100010110000110111221221111112122221112211212222122111121212221111221121111111212112222121111111111111111111111", "positions_angstrom": [[6.61, 0.993, 11.918], [8.244, 7.063, 5.377], [1.873, 1.411, 7.196], [3.607, 4.24, 12.321], [3.727, 5.903, 12.554], [2.495, 6.407, 10.37], [1.326, 9.439, 7.465], [6.732, 6.504, 10.83], [9.766, 2.563, 9.852], [7.905, 9.722, 8.672], [7.546, 3.243, 12.323], [9.821, 8.393, 6.655], [7.955, 7.242, 11.495], [2.303, 3.72, 12.97], [4.308, 3.884, 6.585], [0.731, 1.868, 13.954], [6.275, 5.391, 11.908], [9.495, 9.501, 9.002], [7.973, 9.884, 5.461], [5.726, 4.216, 5.862], [7.394, 2.097, 5.729], [3.8, 10.243, 7.69], [1.221, 2.703, 16.528], [7.485, 3.846, 7.778], [7.232, 5.811, 9.432], [7.238, 3.66, 6.165], [0.405, 1.994, 6.945], [0.295, 2.231, 11.116], [6.926, 4.814, 14.396], [1.698, 5.361, 7.932], [6.185, 9.971, 11.474], [2.68, 9.256, 8.313], [3.736, 3.996, 10.711], [3.044, 9.88, 11.283], [8.383, 1.834, 10.228], [7.784, 0.582, 7.791], [1.443, 4.853, 6.401], [3.001, 4.612, 5.891], [5.997, 2.92, 10.087], [8.394, 4.509, 5.387], [8.338, 4.94, 8.636], [3.43, 1.327, 7.585], [1.965, 6.646, 8.871], [0.536, 7.417, 8.928], [7.095, 2.268, 11.082], [4.382, 4.26, 8.189], [9.382, 4.183, 9.703], [0.031, 8.687, 8.057], [7.431, 8.528, 7.633], [2.321, 9.693, 9.84], [4.589, 10.251, 11.116], [6.45, 9.148, 12.803], [0.649, 3.451, 6.308], [0.347, 5.81, 5.598], [7.002, 9.698, 10.032], [4.195, 2.248, 6.498], [9.213, 5.822, 5.913], [9.158, 5.789, 7.54], [6.43, 4.248, 13.014], [9.852, 1.128, 6.065], [3.068, 8.367, 11.957], [0.592, 1.174, 12.451], [8.248, 0.815, 6.237], [3.086, 7.684, 8.252], [8.273, 8.459, 6.218], [10.147, 2.132, 8.34], [3.722, 6.973, 11.338], [4.514, 3.285, 9.51], [3.798, 1.894, 9.058], [0.56, 1.502, 15.627], [2.081, 0.373, 12.16], [5.189, 7.209, 10.646], [9.18, 1.046, 23.348], [5.257, 9.882, 24.048], [2.92, 2.771, 20.44], [3.983, 2.74, 25.246], [5.456, 6.203, 23.736], [2.867, 5.704, 20.209], [9.608, 7.971, 22.735], [1.858, 4.406, 21.487], [1.235, 7.658, 19.962], [1.358, 0.144, 15.959], [2.488, 4.79, 17.804], [2.876, 7.765, 24.992], [0.669, 3.972, 19.596], [1.088, 4.416, 23.553], [5.35, 2.67, 23.706], [7.81, 1.003, 24.884], [0.419, 6.412, 23.536], [0.746, 2.528, 21.846], [3.914, 2.216, 17.637], [9.341, 3.714, 20.996], [2.636, 4.419, 24.855], [3.437, 9.72, 25.441], [8.969, 3.779, 23.015], [7.252, 6.947, 22.712], [0.018, 2.614, 23.813], [2.163, 2.89, 18.373], [6.056, 8.151, 24.537], [6.905, 5.99, 25.233], [3.842, 4.323, 23.21], [6.371, 4.388, 23.329], [8.954, 8.759, 15.294], [8.77, 9.524, 24.846], [1.182, 8.36, 24.083], [7.681, 5.868, 18.739], [0.039, 5.389, 21.545], [3.161, 7.54, 21.312], [6.719, 7.905, 21.018], [8.031, 7.624, 24.407], [8.585, 1.869, 20.646], [9.179, 2.673, 25.365], [1.313, 1.061, 19.145], [1.505, 2.749, 25.418], [1.607, 6.174, 25.297], [1.16, 0.757, 23.877], [5.826, 9.532, 21.885], [6.857, 0.869, 21.108], [9.764, 6.061, 15.029], [8.496, 7.068, 20.204], [10.268, 9.853, 23.284], [3.91, 7.793, 23.334], [2.956, 9.617, 20.8], [5.87, 2.265, 17.714], [6.194, 0.06, 25.623], [9.569, 7.333, 16.542], [0.314, 10.108, 21.371], [7.745, 4.522, 20.265], [9.696, 5.716, 18.109], [1.986, 0.892, 20.989], [1.146, 5.94, 18.759], [2.15, 6.356, 22.486], [7.942, 4.316, 24.731], [6.105, 6.982, 19.275], [6.473, 0.942, 23.319], [9.842, 8.975, 18.408], [6.582, 4.14, 17.906], [6.704, 2.755, 25.214], [9.335, 6.049, 24.743], [3.86, 0.944, 23.37], [4.061, 6.031, 25.255], [9.831, 8.494, 20.343], [2.736, 1.139, 25.016], [5.629, 2.37, 21.577], [4.946, 3.559, 13.048], [8.072, 9.581, 20.641], [1.252, 8.646, 14.297], [10.264, 8.337, 11.384], [1.832, 5.075, 15.238], [8.98, 0.705, 18.433], [9.914, 0.131, 12.592], [5.199, 4.442, 20.601], [4.786, 6.184, 16.946], [9.474, 1.57, 15.971], [5.018, 6.689, 21.563], [7.666, 6.629, 16.819], [6.62, 1.695, 16.063], [3.737, 1.607, 14.663], [7.56, 7.224, 13.962], [6.508, 1.001, 19.092], [1.753, 9.414, 18.076], [10.267, 4.717, 12.442], [8.056, 0.316, 14.335], [8.469, 4.066, 16.038], [1.165, 7.216, 17.097]]}, "structure_after_r2SCAN": {"cell_angstrom": [10.5, 10.5, 31.0], "elements": "O O O Si O O O Si Si Si O O O O Si O O O O O O O O O O Si Si O O O Si Si O Si O O Si O O O Si Si Si O Si O O Si O O O O O O O O Si O Si O O Si Si O Si O Si Si O Si O O O Hf O O Hf O O Hf O O O Hf O O Hf Hf Hf O O Hf Hf O O O Hf Hf O O O O O O O Hf O Hf Hf Hf O O O O O O O Hf O O Hf O O Hf O Hf O O O Hf Hf O Hf O O O O O O O O Hf Hf O O O Rb Rb Rb Sr O Sr Rb O O O O Rb Sr O Sr Rb Sr Sr O", "tags": "100111011010110110000010100110101110001000001010011100100010110000110111221221111112122221112211212222122111121212221111221121111111212112222121111111111111111111111", "positions_angstrom": [[6.575, 1.007, 11.847], [8.244, 7.063, 5.377], [1.873, 1.411, 7.196], [3.649, 4.274, 12.314], [3.758, 5.944, 12.536], [2.476, 6.402, 10.372], [1.326, 9.439, 7.465], [6.684, 6.52, 10.742], [9.759, 2.59, 9.826], [7.905, 9.722, 8.672], [7.558, 3.235, 12.283], [9.821, 8.393, 6.655], [7.871, 7.3, 11.409], [2.34, 3.745, 12.943], [4.308, 3.884, 6.585], [0.572, 1.979, 13.739], [6.249, 5.318, 11.715], [9.495, 9.501, 9.002], [7.973, 9.884, 5.461], [5.726, 4.216, 5.862], [7.394, 2.097, 5.729], [3.8, 10.243, 7.69], [1.12, 3.033, 16.184], [7.485, 3.846, 7.778], [7.224, 5.856, 9.345], [7.238, 3.66, 6.165], [0.405, 1.994, 6.945], [0.347, 2.292, 11.006], [7.044, 4.976, 14.235], [1.698, 5.361, 7.932], [6.122, 9.998, 11.403], [2.68, 9.256, 8.313], [3.757, 4.009, 10.704], [3.024, 9.91, 11.239], [8.387, 1.85, 10.197], [7.784, 0.582, 7.791], [1.443, 4.853, 6.401], [3.001, 4.612, 5.891], [6.01, 2.92, 10.028], [8.394, 4.509, 5.387], [8.338, 4.94, 8.636], [3.43, 1.327, 7.585], [1.965, 6.646, 8.871], [0.536, 7.417, 8.928], [7.093, 2.28, 11.039], [4.382, 4.26, 8.189], [9.375, 4.206, 9.693], [0.031, 8.687, 8.057], [7.431, 8.528, 7.633], [2.274, 9.699, 9.817], [4.55, 10.298, 10.99], [6.299, 9.169, 12.73], [0.649, 3.451, 6.308], [0.347, 5.81, 5.598], [6.965, 9.718, 9.987], [4.195, 2.248, 6.498], [9.213, 5.822, 5.913], [9.158, 5.789, 7.54], [6.475, 4.305, 12.939], [9.852, 1.128, 6.065], [3.074, 8.402, 11.92], [0.561, 1.205, 12.3], [8.248, 0.815, 6.237], [3.086, 7.684, 8.252], [8.273, 8.459, 6.218], [10.147, 2.132, 8.34], [3.712, 6.997, 11.313], [4.516, 3.286, 9.507], [3.798, 1.894, 9.058], [0.487, 1.735, 15.425], [2.084, 0.426, 12.098], [5.142, 7.215, 10.557], [9.032, 1.344, 22.918], [5.109, 10.181, 23.619], [2.828, 3.051, 20.077], [3.835, 3.038, 24.816], [5.308, 6.502, 23.306], [2.766, 5.981, 19.852], [9.485, 8.264, 22.276], [1.764, 4.684, 21.128], [1.155, 7.925, 19.646], [1.327, 0.418, 15.788], [2.456, 5.068, 17.475], [2.728, 8.064, 24.563], [0.585, 4.229, 19.18], [0.94, 4.714, 23.123], [5.202, 2.968, 23.276], [7.662, 1.302, 24.454], [0.271, 6.711, 23.106], [0.624, 2.827, 21.433], [3.896, 2.579, 17.291], [9.23, 4.008, 20.571], [2.488, 4.717, 24.426], [3.289, 10.019, 25.011], [8.839, 4.092, 22.577], [7.119, 7.264, 22.278], [-0.13, 2.913, 23.383], [2.111, 3.167, 18.037], [5.907, 8.45, 24.108], [6.757, 6.289, 24.804], [3.694, 4.622, 22.781], [6.222, 4.687, 22.899], [9.006, 9.048, 15.01], [8.622, 9.823, 24.417], [1.034, 8.659, 23.653], [7.578, 6.151, 18.335], [-0.055, 5.699, 21.085], [3.022, 7.826, 20.93], [6.571, 8.187, 20.576], [7.883, 7.923, 23.978], [8.482, 2.171, 20.243], [9.031, 2.972, 24.936], [1.243, 1.352, 18.778], [1.357, 3.047, 24.988], [1.458, 6.473, 24.867], [1.012, 1.056, 23.448], [5.697, 9.83, 21.43], [6.744, 1.155, 20.705], [9.824, 6.378, 14.755], [8.336, 7.348, 19.795], [10.119, 10.152, 22.855], [3.762, 8.092, 22.905], [2.838, 9.918, 20.374], [5.855, 2.495, 17.285], [6.046, 0.359, 25.194], [9.577, 7.685, 16.317], [0.198, 10.391, 20.948], [7.624, 4.805, 19.864], [9.635, 5.986, 17.754], [1.879, 1.193, 20.64], [1.102, 6.196, 18.428], [2.034, 6.632, 22.119], [7.794, 4.615, 24.302], [5.956, 7.208, 18.824], [6.325, 1.24, 22.89], [9.787, 9.157, 18.05], [6.665, 4.342, 17.427], [6.556, 3.054, 24.784], [9.187, 6.348, 24.314], [3.712, 1.242, 22.94], [3.913, 6.33, 24.825], [9.73, 8.705, 20.025], [2.587, 1.438, 24.587], [5.532, 2.665, 21.137], [4.986, 3.635, 13.058], [7.997, 9.855, 20.258], [1.281, 8.873, 14.204], [10.23, 8.245, 11.445], [1.868, 5.425, 14.968], [8.968, 0.91, 18.187], [9.904, 0.144, 12.334], [5.084, 4.728, 20.173], [4.823, 6.235, 16.407], [9.404, 1.799, 15.794], [4.898, 6.977, 21.145], [7.638, 6.992, 16.459], [6.417, 1.768, 15.628], [3.704, 1.628, 14.514], [7.574, 7.398, 13.889], [6.444, 1.234, 18.677], [1.772, 9.664, 17.876], [10.286, 4.716, 12.434], [8.014, 0.546, 14.144], [8.731, 4.351, 15.847], [1.172, 7.506, 16.804]]}, "run_times": ["melt and quench of 2 cells with the learned potential PET-MAD, 64 runs (165 atoms): 2,137 to 5,387 s each on 4 vCPUs (AMD EPYC, Intel Xeon).", "r²SCAN relaxation, 121 runs (165 atoms): 129 to 1,321 s each on 16 vCPUs (AMD EPYC, Intel Xeon).", "HSE06 single point, 4 runs (165 atoms): 450 to 978 s each on 16 vCPUs (AMD EPYC, Intel Xeon)."]}